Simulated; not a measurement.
{"series": "A molecule breaks one of a surface atom's bonds (the etchant: HF; the proton's relay: NH₃; the surface: β-Si₃N₄(0001) with 6.0 F and 6.0 NH per nm²; the site: 1; the atom's end groups at first: F; the kind of bond: one to the solid; the earlier steps' gas: HF)", "what_changes": "the number of earlier steps on that atom, and where an atom has unlike bonds the one that breaks", "about": "These values are gathered from the members' own records, and the series may have further members that aren't given here. A pair of members is compared in the methods that have both. The methods disagree on it if two put it in opposite orders, each by more than any stated margin, and it's otherwise too close to tell if one is within that margin. Signs are counted likewise. A percentage is null where the mean size is within the margin. Agreement between methods doesn't show that they're right.", "quantities": [{"quantity": "the barrier from the lowest earlier minimum on the surface to the saddle, in eV", "methods_and_checks": [{"for": ["0, (*N)₂(*NH)SiF, bond to *N (a back bond)", "0, (*N)₂(*NH)SiF, bond to *NH (a back bond)", "2, (*N)SiF₃, bond to *N (a back bond)"], "about": "Plane-wave PAW DFT on slabs in VASP 6.6.1, with no zero-point terms. A learned potential proposed the structures, r²SCAN+rVV10 converged them, and any other method is a single point on those. Where 17 saddles from the same search were set against experiments, mostly for small molecules on silicon and metals, r²SCAN+rVV10's energy from the gas was off by 0.38 eV on average (70% of their mean size), and too low in 16. Against seven measured activation energies of eliminations from silanes, halodisilanes and germanes in the gas, r²SCAN+rVV10 with zero-point terms was off by 0.18 eV on average (8%), and missed our mark on the changes between like reactions (0.28 eV off, or about 100% of their mean size). On those molecules ωB97M-V (7%) and CCSD(T) (5%) met our marks. The highest step of one atom's removal didn't predict the measured activation energies of eight whole etches of Si and SiO₂, and missed our mark. Three of those, all by halogens or their atoms, had a stage for which no path to a stable product was found, and the other five were off by 0.8 eV on average (about 80%). These checks, and any counts of repeated searches, are from calculations in our DFT code, another code. The quickest 26 of 28 steps that were searched afresh in both codes had the same sort of outcome, though in one a search found only a part of the path. Their r²SCAN+rVV10 barriers and other energies differed by a mean 0.018 eV (under 2%), and by at most 0.05 eV but for two reaction energies (0.13 and 0.28 eV), whose searches probably found different products. The other 2 weren't compared. RPBE has no dispersion term, so can put a state that dispersion binds, as it does a large adsorbed molecule, far too high. The methods' agreement is therefore also counted without it. A value “on a cluster” is a hybrid's on the slab, corrected to the named method on a cluster that is cut from it, and so isn't independent of that hybrid's."}, {"for": ["1, (*N)₂SiF₂, bond to *N (a back bond)"], "about": "Plane-wave PAW DFT on slabs in VASP 6.6.1, with no zero-point terms. A learned potential proposed the structures, r²SCAN+rVV10 converged them, and any other method is a single point on those. Where 17 saddles from the same search were set against experiments, mostly for small molecules on silicon and metals, r²SCAN+rVV10's energy from the gas was off by 0.38 eV on average (70% of their mean size), and too low in 16. Against seven measured activation energies of eliminations from silanes, halodisilanes and germanes in the gas, r²SCAN+rVV10 with zero-point terms was off by 0.18 eV on average (8%), and missed our mark on the changes between like reactions (0.28 eV off, or about 100% of their mean size). On those molecules ωB97M-V (7%) and CCSD(T) (5%) met our marks. The highest step of one atom's removal didn't predict the measured activation energies of eight whole etches of Si and SiO₂, and missed our mark. Three of those, all by halogens or their atoms, had a stage for which no path to a stable product was found, and the other five were off by 0.8 eV on average (about 80%). These checks, and any counts of repeated searches, are from calculations in our DFT code, another code. The quickest 26 of 28 steps that were searched afresh in both codes had the same sort of outcome, though in one a search found only a part of the path. Their r²SCAN+rVV10 barriers and other energies differed by a mean 0.018 eV (under 2%), and by at most 0.05 eV but for two reaction energies (0.13 and 0.28 eV), whose searches probably found different products. The other 2 weren't compared. RPBE has no dispersion term, so can put a state that dispersion binds, as it does a large adsorbed molecule, far too high. The methods' agreement is therefore also counted without it."}], "members": [{"member": "0, (*N)₂(*NH)SiF, bond to *N (a back bond)", "note": "Its own record lists a doubt.", "r²SCAN+rVV10": 1.22, "CCSD(T) on a cluster": 1.28, "HSE06-D3(BJ)": 1.31, "rev-vdW-DF2": 1.18, "RPBE": 1.39, "ωB97M-V on a cluster": 1.22}, {"member": "0, (*N)₂(*NH)SiF, bond to *NH (a back bond)", "note": "Its own record lists a doubt. The bond may stay as a dative one, so this is an addition across it.", "r²SCAN+rVV10": 1.16, "CCSD(T) on a cluster": 1.3, "HSE06-D3(BJ)": 1.25, "rev-vdW-DF2": 1.19, "RPBE": 1.63, "ωB97M-V on a cluster": 1.26}, {"member": "1, (*N)₂SiF₂, bond to *N (a back bond)", "note": "Other bonds changed too, so its value isn't this step's. In its product the site's dative bond has parted too."}, {"member": "2, (*N)SiF₃, bond to *N (a back bond)", "note": "Its own record lists a doubt.", "r²SCAN+rVV10": 1.06, "CCSD(T) on a cluster": 1.2, "HSE06-D3(BJ)": 1.19, "rev-vdW-DF2": 1.05, "RPBE": 1.25, "ωB97M-V on a cluster": 1.21}], "agreement": {"margin": 0.03, "all methods but CCSD(T) on a cluster and RPBE and ωB97M-V on a cluster": {"on_each_member's_sign": {"agree": 3, "disagree": 0}, "on_each_pair's_order": {"agree": 2, "disagree": 0, "too_close_to_tell": 1}}, "all methods": {"on_each_member's_sign": {"agree": 3, "disagree": 0}, "on_each_pair's_order": {"agree": 1, "disagree": 1, "too_close_to_tell": 1}}, "HSE06-D3(BJ) against r²SCAN+rVV10": {"on_each_member's_sign": {"agree": 3, "disagree": 0}, "on_each_pair's_order": {"agree": 3, "disagree": 0}, "mean_difference": 0.103, "mean_absolute_difference_as_percent_of_the_mean_size": 9.0, "mean_absolute_difference_in_changes_between_members_as_percent_of_their_mean_size": 25.0}, "rev-vdW-DF2 against r²SCAN+rVV10": {"on_each_member's_sign": {"agree": 3, "disagree": 0}, "on_each_pair's_order": {"agree": 2, "disagree": 0, "too_close_to_tell": 1}, "mean_difference": -0.00667, "mean_absolute_difference_as_percent_of_the_mean_size": 2.3, "mean_absolute_difference_in_changes_between_members_as_percent_of_their_mean_size": 43.8}, "CCSD(T) on a cluster against r²SCAN+rVV10": {"on_each_member's_sign": {"agree": 3, "disagree": 0}, "on_each_pair's_order": {"agree": 2, "disagree": 0, "too_close_to_tell": 1}, "mean_difference": 0.113, "mean_absolute_difference_as_percent_of_the_mean_size": 9.9, "mean_absolute_difference_in_changes_between_members_as_percent_of_their_mean_size": 50.0}, "RPBE against r²SCAN+rVV10": {"on_each_member's_sign": {"agree": 3, "disagree": 0}, "on_each_pair's_order": {"agree": 2, "disagree": 1}, "mean_difference": 0.277, "mean_absolute_difference_as_percent_of_the_mean_size": 24.1, "mean_absolute_difference_in_changes_between_members_as_percent_of_their_mean_size": 187.5}, "ωB97M-V on a cluster against r²SCAN+rVV10": {"on_each_member's_sign": {"agree": 3, "disagree": 0}, "on_each_pair's_order": {"agree": 1, "disagree": 1, "too_close_to_tell": 1}, "mean_difference": 0.0833, "mean_absolute_difference_as_percent_of_the_mean_size": 7.3, "mean_absolute_difference_in_changes_between_members_as_percent_of_their_mean_size": 93.7}}}, {"quantity": "the largest rise on the whole way from the reactants to the products, any desorption included, in eV", "methods_and_checks": [{"for": ["0, (*N)₂(*NH)SiF, bond to *N (a back bond)", "0, (*N)₂(*NH)SiF, bond to *NH (a back bond)", "2, (*N)SiF₃, bond to *N (a back bond)"], "about": "Plane-wave PAW DFT on slabs in VASP 6.6.1, with no zero-point terms. A learned potential proposed the structures, r²SCAN+rVV10 converged them, and any other method is a single point on those. Where 17 saddles from the same search were set against experiments, mostly for small molecules on silicon and metals, r²SCAN+rVV10's energy from the gas was off by 0.38 eV on average (70% of their mean size), and too low in 16. Against seven measured activation energies of eliminations from silanes, halodisilanes and germanes in the gas, r²SCAN+rVV10 with zero-point terms was off by 0.18 eV on average (8%), and missed our mark on the changes between like reactions (0.28 eV off, or about 100% of their mean size). On those molecules ωB97M-V (7%) and CCSD(T) (5%) met our marks. The highest step of one atom's removal didn't predict the measured activation energies of eight whole etches of Si and SiO₂, and missed our mark. Three of those, all by halogens or their atoms, had a stage for which no path to a stable product was found, and the other five were off by 0.8 eV on average (about 80%). These checks, and any counts of repeated searches, are from calculations in our DFT code, another code. The quickest 26 of 28 steps that were searched afresh in both codes had the same sort of outcome, though in one a search found only a part of the path. Their r²SCAN+rVV10 barriers and other energies differed by a mean 0.018 eV (under 2%), and by at most 0.05 eV but for two reaction energies (0.13 and 0.28 eV), whose searches probably found different products. The other 2 weren't compared. RPBE has no dispersion term, so can put a state that dispersion binds, as it does a large adsorbed molecule, far too high. The methods' agreement is therefore also counted without it. A value “on a cluster” is a hybrid's on the slab, corrected to the named method on a cluster that is cut from it, and so isn't independent of that hybrid's."}, {"for": ["1, (*N)₂SiF₂, bond to *N (a back bond)"], "about": "Plane-wave PAW DFT on slabs in VASP 6.6.1, with no zero-point terms. A learned potential proposed the structures, r²SCAN+rVV10 converged them, and any other method is a single point on those. Where 17 saddles from the same search were set against experiments, mostly for small molecules on silicon and metals, r²SCAN+rVV10's energy from the gas was off by 0.38 eV on average (70% of their mean size), and too low in 16. Against seven measured activation energies of eliminations from silanes, halodisilanes and germanes in the gas, r²SCAN+rVV10 with zero-point terms was off by 0.18 eV on average (8%), and missed our mark on the changes between like reactions (0.28 eV off, or about 100% of their mean size). On those molecules ωB97M-V (7%) and CCSD(T) (5%) met our marks. The highest step of one atom's removal didn't predict the measured activation energies of eight whole etches of Si and SiO₂, and missed our mark. Three of those, all by halogens or their atoms, had a stage for which no path to a stable product was found, and the other five were off by 0.8 eV on average (about 80%). These checks, and any counts of repeated searches, are from calculations in our DFT code, another code. The quickest 26 of 28 steps that were searched afresh in both codes had the same sort of outcome, though in one a search found only a part of the path. Their r²SCAN+rVV10 barriers and other energies differed by a mean 0.018 eV (under 2%), and by at most 0.05 eV but for two reaction energies (0.13 and 0.28 eV), whose searches probably found different products. The other 2 weren't compared. RPBE has no dispersion term, so can put a state that dispersion binds, as it does a large adsorbed molecule, far too high. The methods' agreement is therefore also counted without it."}], "members": [{"member": "0, (*N)₂(*NH)SiF, bond to *N (a back bond)", "note": "Its own record lists a doubt. It includes the relay's own desorption. In r²SCAN+rVV10 its surface after the step lies 0.35 eV above the lowest product found, so a better way to the gas may need up to that much less.", "r²SCAN+rVV10": 1.28, "CCSD(T) on a cluster": 1.28, "HSE06-D3(BJ)": 1.33, "rev-vdW-DF2": 1.39, "RPBE": 1.39, "ωB97M-V on a cluster": 1.22}, {"member": "0, (*N)₂(*NH)SiF, bond to *NH (a back bond)", "note": "Its own record lists a doubt. The bond may stay as a dative one, so this is an addition across it. It includes the relay's own desorption.", "r²SCAN+rVV10": 1.43, "CCSD(T) on a cluster": 1.35, "HSE06-D3(BJ)": 1.46, "rev-vdW-DF2": 1.41, "RPBE": 1.63, "ωB97M-V on a cluster": 1.35}, {"member": "1, (*N)₂SiF₂, bond to *N (a back bond)", "note": "Other bonds changed too, so its value isn't this step's. In its product the site's dative bond has parted too."}, {"member": "2, (*N)SiF₃, bond to *N (a back bond)", "note": "Its own record lists a doubt.", "r²SCAN+rVV10": 1.06, "CCSD(T) on a cluster": 1.2, "HSE06-D3(BJ)": 1.19, "rev-vdW-DF2": 1.05, "RPBE": 1.25, "ωB97M-V on a cluster": 1.21}], "agreement": {"margin": 0.03, "all methods but CCSD(T) on a cluster and RPBE and ωB97M-V on a cluster": {"on_each_member's_sign": {"agree": 3, "disagree": 0}, "on_each_pair's_order": {"agree": 2, "disagree": 0, "too_close_to_tell": 1}}, "all methods": {"on_each_member's_sign": {"agree": 3, "disagree": 0}, "on_each_pair's_order": {"agree": 1, "disagree": 0, "too_close_to_tell": 2}}, "HSE06-D3(BJ) against r²SCAN+rVV10": {"on_each_member's_sign": {"agree": 3, "disagree": 0}, "on_each_pair's_order": {"agree": 3, "disagree": 0}, "mean_difference": 0.07, "mean_absolute_difference_as_percent_of_the_mean_size": 5.6, "mean_absolute_difference_in_changes_between_members_as_percent_of_their_mean_size": 27.0}, "rev-vdW-DF2 against r²SCAN+rVV10": {"on_each_member's_sign": {"agree": 3, "disagree": 0}, "on_each_pair's_order": {"agree": 2, "disagree": 0, "too_close_to_tell": 1}, "mean_difference": 0.0267, "mean_absolute_difference_as_percent_of_the_mean_size": 3.7, "mean_absolute_difference_in_changes_between_members_as_percent_of_their_mean_size": 35.1}, "CCSD(T) on a cluster against r²SCAN+rVV10": {"on_each_member's_sign": {"agree": 3, "disagree": 0}, "on_each_pair's_order": {"agree": 3, "disagree": 0}, "mean_difference": 0.02, "mean_absolute_difference_as_percent_of_the_mean_size": 5.8, "mean_absolute_difference_in_changes_between_members_as_percent_of_their_mean_size": 59.5}, "RPBE against r²SCAN+rVV10": {"on_each_member's_sign": {"agree": 3, "disagree": 0}, "on_each_pair's_order": {"agree": 3, "disagree": 0}, "mean_difference": 0.167, "mean_absolute_difference_as_percent_of_the_mean_size": 13.3, "mean_absolute_difference_in_changes_between_members_as_percent_of_their_mean_size": 24.3}, "ωB97M-V on a cluster against r²SCAN+rVV10": {"on_each_member's_sign": {"agree": 3, "disagree": 0}, "on_each_pair's_order": {"agree": 2, "disagree": 0, "too_close_to_tell": 1}, "mean_difference": 0.00333, "mean_absolute_difference_as_percent_of_the_mean_size": 7.7, "mean_absolute_difference_in_changes_between_members_as_percent_of_their_mean_size": 62.2}}}, {"quantity": "the saddle's energy from the gas, in eV", "methods_and_checks": [{"for": ["0, (*N)₂(*NH)SiF, bond to *N (a back bond)", "0, (*N)₂(*NH)SiF, bond to *NH (a back bond)", "2, (*N)SiF₃, bond to *N (a back bond)"], "about": "Plane-wave PAW DFT on slabs in VASP 6.6.1, with no zero-point terms. A learned potential proposed the structures, r²SCAN+rVV10 converged them, and any other method is a single point on those. Where 17 saddles from the same search were set against experiments, mostly for small molecules on silicon and metals, r²SCAN+rVV10's energy from the gas was off by 0.38 eV on average (70% of their mean size), and too low in 16. Against seven measured activation energies of eliminations from silanes, halodisilanes and germanes in the gas, r²SCAN+rVV10 with zero-point terms was off by 0.18 eV on average (8%), and missed our mark on the changes between like reactions (0.28 eV off, or about 100% of their mean size). On those molecules ωB97M-V (7%) and CCSD(T) (5%) met our marks. The highest step of one atom's removal didn't predict the measured activation energies of eight whole etches of Si and SiO₂, and missed our mark. Three of those, all by halogens or their atoms, had a stage for which no path to a stable product was found, and the other five were off by 0.8 eV on average (about 80%). These checks, and any counts of repeated searches, are from calculations in our DFT code, another code. The quickest 26 of 28 steps that were searched afresh in both codes had the same sort of outcome, though in one a search found only a part of the path. Their r²SCAN+rVV10 barriers and other energies differed by a mean 0.018 eV (under 2%), and by at most 0.05 eV but for two reaction energies (0.13 and 0.28 eV), whose searches probably found different products. The other 2 weren't compared. RPBE has no dispersion term, so can put a state that dispersion binds, as it does a large adsorbed molecule, far too high. The methods' agreement is therefore also counted without it. A value “on a cluster” is a hybrid's on the slab, corrected to the named method on a cluster that is cut from it, and so isn't independent of that hybrid's."}, {"for": ["1, (*N)₂SiF₂, bond to *N (a back bond)"], "about": "Plane-wave PAW DFT on slabs in VASP 6.6.1, with no zero-point terms. A learned potential proposed the structures, r²SCAN+rVV10 converged them, and any other method is a single point on those. Where 17 saddles from the same search were set against experiments, mostly for small molecules on silicon and metals, r²SCAN+rVV10's energy from the gas was off by 0.38 eV on average (70% of their mean size), and too low in 16. Against seven measured activation energies of eliminations from silanes, halodisilanes and germanes in the gas, r²SCAN+rVV10 with zero-point terms was off by 0.18 eV on average (8%), and missed our mark on the changes between like reactions (0.28 eV off, or about 100% of their mean size). On those molecules ωB97M-V (7%) and CCSD(T) (5%) met our marks. The highest step of one atom's removal didn't predict the measured activation energies of eight whole etches of Si and SiO₂, and missed our mark. Three of those, all by halogens or their atoms, had a stage for which no path to a stable product was found, and the other five were off by 0.8 eV on average (about 80%). These checks, and any counts of repeated searches, are from calculations in our DFT code, another code. The quickest 26 of 28 steps that were searched afresh in both codes had the same sort of outcome, though in one a search found only a part of the path. Their r²SCAN+rVV10 barriers and other energies differed by a mean 0.018 eV (under 2%), and by at most 0.05 eV but for two reaction energies (0.13 and 0.28 eV), whose searches probably found different products. The other 2 weren't compared. RPBE has no dispersion term, so can put a state that dispersion binds, as it does a large adsorbed molecule, far too high. The methods' agreement is therefore also counted without it."}], "members": [{"member": "0, (*N)₂(*NH)SiF, bond to *N (a back bond)", "note": "Its own record lists a doubt.", "r²SCAN+rVV10": -0.05, "CCSD(T) on a cluster": 0.29, "HSE06-D3(BJ)": 0.18, "rev-vdW-DF2": 0.02, "RPBE": 0.84, "ωB97M-V on a cluster": 0.17}, {"member": "0, (*N)₂(*NH)SiF, bond to *NH (a back bond)", "note": "Its own record lists a doubt. The bond may stay as a dative one, so this is an addition across it.", "r²SCAN+rVV10": -0.13, "CCSD(T) on a cluster": 0.29, "HSE06-D3(BJ)": 0.11, "rev-vdW-DF2": 0.01, "RPBE": 1.08, "ωB97M-V on a cluster": 0.19}, {"member": "1, (*N)₂SiF₂, bond to *N (a back bond)", "note": "Other bonds changed too, so its value isn't this step's. In its product the site's dative bond has parted too."}, {"member": "2, (*N)SiF₃, bond to *N (a back bond)", "note": "Its own record lists a doubt.", "r²SCAN+rVV10": -0.31, "CCSD(T) on a cluster": 0.14, "HSE06-D3(BJ)": -0.02, "rev-vdW-DF2": -0.21, "RPBE": 0.62, "ωB97M-V on a cluster": 0.04}], "agreement": {"margin": 0.03, "all methods but CCSD(T) on a cluster and RPBE and ωB97M-V on a cluster": {"on_each_member's_sign": {"agree": 0, "disagree": 2, "too_close_to_tell": 1}, "on_each_pair's_order": {"agree": 2, "disagree": 0, "too_close_to_tell": 1}}, "all methods": {"on_each_member's_sign": {"agree": 0, "disagree": 3}, "on_each_pair's_order": {"agree": 2, "disagree": 1}}, "HSE06-D3(BJ) against r²SCAN+rVV10": {"on_each_member's_sign": {"agree": 0, "disagree": 2, "too_close_to_tell": 1}, "on_each_pair's_order": {"agree": 3, "disagree": 0}, "mean_difference": 0.253, "mean_absolute_difference_as_percent_of_the_mean_size": 155.1, "mean_absolute_difference_in_changes_between_members_as_percent_of_their_mean_size": 23.1}, "rev-vdW-DF2 against r²SCAN+rVV10": {"on_each_member's_sign": {"agree": 1, "disagree": 0, "too_close_to_tell": 2}, "on_each_pair's_order": {"agree": 2, "disagree": 0, "too_close_to_tell": 1}, "mean_difference": 0.103, "mean_absolute_difference_as_percent_of_the_mean_size": 63.3, "mean_absolute_difference_in_changes_between_members_as_percent_of_their_mean_size": 26.9}, "CCSD(T) on a cluster against r²SCAN+rVV10": {"on_each_member's_sign": {"agree": 0, "disagree": 3}, "on_each_pair's_order": {"agree": 2, "disagree": 0, "too_close_to_tell": 1}, "mean_difference": 0.403, "mean_absolute_difference_as_percent_of_the_mean_size": 246.9, "mean_absolute_difference_in_changes_between_members_as_percent_of_their_mean_size": 42.3}, "RPBE against r²SCAN+rVV10": {"on_each_member's_sign": {"agree": 0, "disagree": 3}, "on_each_pair's_order": {"agree": 2, "disagree": 1}, "mean_difference": 1.01, "mean_absolute_difference_as_percent_of_the_mean_size": 618.4, "mean_absolute_difference_in_changes_between_members_as_percent_of_their_mean_size": 123.1}, "ωB97M-V on a cluster against r²SCAN+rVV10": {"on_each_member's_sign": {"agree": 0, "disagree": 3}, "on_each_pair's_order": {"agree": 2, "disagree": 0, "too_close_to_tell": 1}, "mean_difference": 0.297, "mean_absolute_difference_as_percent_of_the_mean_size": 181.6, "mean_absolute_difference_in_changes_between_members_as_percent_of_their_mean_size": 50.0}}}, {"quantity": "the adsorption energy, in eV", "methods_and_checks": [{"for": ["0, (*N)₂(*NH)SiF, bond to *N (a back bond)", "0, (*N)₂(*NH)SiF, bond to *NH (a back bond)", "2, (*N)SiF₃, bond to *N (a back bond)"], "about": "Plane-wave PAW DFT on slabs in VASP 6.6.1, with no zero-point terms. A learned potential proposed the structures, r²SCAN+rVV10 converged them, and any other method is a single point on those. Where 17 saddles from the same search were set against experiments, mostly for small molecules on silicon and metals, r²SCAN+rVV10's energy from the gas was off by 0.38 eV on average (70% of their mean size), and too low in 16. Against seven measured activation energies of eliminations from silanes, halodisilanes and germanes in the gas, r²SCAN+rVV10 with zero-point terms was off by 0.18 eV on average (8%), and missed our mark on the changes between like reactions (0.28 eV off, or about 100% of their mean size). On those molecules ωB97M-V (7%) and CCSD(T) (5%) met our marks. The highest step of one atom's removal didn't predict the measured activation energies of eight whole etches of Si and SiO₂, and missed our mark. Three of those, all by halogens or their atoms, had a stage for which no path to a stable product was found, and the other five were off by 0.8 eV on average (about 80%). These checks, and any counts of repeated searches, are from calculations in our DFT code, another code. The quickest 26 of 28 steps that were searched afresh in both codes had the same sort of outcome, though in one a search found only a part of the path. Their r²SCAN+rVV10 barriers and other energies differed by a mean 0.018 eV (under 2%), and by at most 0.05 eV but for two reaction energies (0.13 and 0.28 eV), whose searches probably found different products. The other 2 weren't compared. RPBE has no dispersion term, so can put a state that dispersion binds, as it does a large adsorbed molecule, far too high. The methods' agreement is therefore also counted without it. A value “on a cluster” is a hybrid's on the slab, corrected to the named method on a cluster that is cut from it, and so isn't independent of that hybrid's."}, {"for": ["1, (*N)₂SiF₂, bond to *N (a back bond)"], "about": "Plane-wave PAW DFT on slabs in VASP 6.6.1, with no zero-point terms. A learned potential proposed the structures, r²SCAN+rVV10 converged them, and any other method is a single point on those. Where 17 saddles from the same search were set against experiments, mostly for small molecules on silicon and metals, r²SCAN+rVV10's energy from the gas was off by 0.38 eV on average (70% of their mean size), and too low in 16. Against seven measured activation energies of eliminations from silanes, halodisilanes and germanes in the gas, r²SCAN+rVV10 with zero-point terms was off by 0.18 eV on average (8%), and missed our mark on the changes between like reactions (0.28 eV off, or about 100% of their mean size). On those molecules ωB97M-V (7%) and CCSD(T) (5%) met our marks. The highest step of one atom's removal didn't predict the measured activation energies of eight whole etches of Si and SiO₂, and missed our mark. Three of those, all by halogens or their atoms, had a stage for which no path to a stable product was found, and the other five were off by 0.8 eV on average (about 80%). These checks, and any counts of repeated searches, are from calculations in our DFT code, another code. The quickest 26 of 28 steps that were searched afresh in both codes had the same sort of outcome, though in one a search found only a part of the path. Their r²SCAN+rVV10 barriers and other energies differed by a mean 0.018 eV (under 2%), and by at most 0.05 eV but for two reaction energies (0.13 and 0.28 eV), whose searches probably found different products. The other 2 weren't compared. RPBE has no dispersion term, so can put a state that dispersion binds, as it does a large adsorbed molecule, far too high. The methods' agreement is therefore also counted without it."}], "members": [{"member": "0, (*N)₂(*NH)SiF, bond to *N (a back bond)", "note": "Its own record lists a doubt.", "r²SCAN+rVV10": -1.27, "CCSD(T) on a cluster": -0.99, "HSE06-D3(BJ)": -1.13, "rev-vdW-DF2": -1.16, "RPBE": -0.55, "ωB97M-V on a cluster": -1.05}, {"member": "0, (*N)₂(*NH)SiF, bond to *NH (a back bond)", "note": "Its own record lists a doubt. The bond may stay as a dative one, so this is an addition across it.", "r²SCAN+rVV10": -1.29, "CCSD(T) on a cluster": -1.01, "HSE06-D3(BJ)": -1.14, "rev-vdW-DF2": -1.18, "RPBE": -0.55, "ωB97M-V on a cluster": -1.07}, {"member": "1, (*N)₂SiF₂, bond to *N (a back bond)", "note": "Its own record lists a doubt. In its product the site's dative bond has parted too.", "r²SCAN+rVV10": -1.52, "HSE06-D3(BJ)": -1.35, "rev-vdW-DF2": -1.41, "RPBE": -0.74}, {"member": "2, (*N)SiF₃, bond to *N (a back bond)", "note": "Its own record lists a doubt.", "r²SCAN+rVV10": -1.36, "CCSD(T) on a cluster": -1.06, "HSE06-D3(BJ)": -1.2, "rev-vdW-DF2": -1.25, "RPBE": -0.63, "ωB97M-V on a cluster": -1.12}], "agreement": {"margin": 0.03, "all methods but CCSD(T) on a cluster and RPBE and ωB97M-V on a cluster": {"on_each_member's_sign": {"agree": 4, "disagree": 0}, "on_each_pair's_order": {"agree": 5, "disagree": 0, "too_close_to_tell": 1}}, "all methods": {"on_each_member's_sign": {"agree": 4, "disagree": 0}, "on_each_pair's_order": {"agree": 5, "disagree": 0, "too_close_to_tell": 1}}, "HSE06-D3(BJ) against r²SCAN+rVV10": {"on_each_member's_sign": {"agree": 4, "disagree": 0}, "on_each_pair's_order": {"agree": 5, "disagree": 0, "too_close_to_tell": 1}, "mean_difference": 0.155, "mean_absolute_difference_as_percent_of_the_mean_size": 11.4, "mean_absolute_difference_in_changes_between_members_as_percent_of_their_mean_size": 12.2}, "rev-vdW-DF2 against r²SCAN+rVV10": {"on_each_member's_sign": {"agree": 4, "disagree": 0}, "on_each_pair's_order": {"agree": 5, "disagree": 0, "too_close_to_tell": 1}, "mean_difference": 0.11, "mean_absolute_difference_as_percent_of_the_mean_size": 8.1, "mean_absolute_difference_in_changes_between_members_as_percent_of_their_mean_size": 0.0}, "RPBE against r²SCAN+rVV10": {"on_each_member's_sign": {"agree": 4, "disagree": 0}, "on_each_pair's_order": {"agree": 5, "disagree": 0, "too_close_to_tell": 1}, "mean_difference": 0.743, "mean_absolute_difference_as_percent_of_the_mean_size": 54.6, "mean_absolute_difference_in_changes_between_members_as_percent_of_their_mean_size": 23.2}, "CCSD(T) on a cluster against r²SCAN+rVV10": {"on_each_member's_sign": {"agree": 3, "disagree": 0}, "on_each_pair's_order": {"agree": 2, "disagree": 0, "too_close_to_tell": 1}, "mean_difference": 0.287, "mean_absolute_difference_as_percent_of_the_mean_size": 21.9, "mean_absolute_difference_in_changes_between_members_as_percent_of_their_mean_size": 22.2}, "ωB97M-V on a cluster against r²SCAN+rVV10": {"on_each_member's_sign": {"agree": 3, "disagree": 0}, "on_each_pair's_order": {"agree": 2, "disagree": 0, "too_close_to_tell": 1}, "mean_difference": 0.227, "mean_absolute_difference_as_percent_of_the_mean_size": 17.3, "mean_absolute_difference_in_changes_between_members_as_percent_of_their_mean_size": 22.2}}}, {"quantity": "the reaction energy, in eV", "methods_and_checks": [{"for": ["0, (*N)₂(*NH)SiF, bond to *N (a back bond)", "0, (*N)₂(*NH)SiF, bond to *NH (a back bond)", "2, (*N)SiF₃, bond to *N (a back bond)"], "about": "Plane-wave PAW DFT on slabs in VASP 6.6.1, with no zero-point terms. A learned potential proposed the structures, r²SCAN+rVV10 converged them, and any other method is a single point on those. Where 17 saddles from the same search were set against experiments, mostly for small molecules on silicon and metals, r²SCAN+rVV10's energy from the gas was off by 0.38 eV on average (70% of their mean size), and too low in 16. Against seven measured activation energies of eliminations from silanes, halodisilanes and germanes in the gas, r²SCAN+rVV10 with zero-point terms was off by 0.18 eV on average (8%), and missed our mark on the changes between like reactions (0.28 eV off, or about 100% of their mean size). On those molecules ωB97M-V (7%) and CCSD(T) (5%) met our marks. The highest step of one atom's removal didn't predict the measured activation energies of eight whole etches of Si and SiO₂, and missed our mark. Three of those, all by halogens or their atoms, had a stage for which no path to a stable product was found, and the other five were off by 0.8 eV on average (about 80%). These checks, and any counts of repeated searches, are from calculations in our DFT code, another code. The quickest 26 of 28 steps that were searched afresh in both codes had the same sort of outcome, though in one a search found only a part of the path. Their r²SCAN+rVV10 barriers and other energies differed by a mean 0.018 eV (under 2%), and by at most 0.05 eV but for two reaction energies (0.13 and 0.28 eV), whose searches probably found different products. The other 2 weren't compared. RPBE has no dispersion term, so can put a state that dispersion binds, as it does a large adsorbed molecule, far too high. The methods' agreement is therefore also counted without it. A value “on a cluster” is a hybrid's on the slab, corrected to the named method on a cluster that is cut from it, and so isn't independent of that hybrid's."}, {"for": ["1, (*N)₂SiF₂, bond to *N (a back bond)"], "about": "Plane-wave PAW DFT on slabs in VASP 6.6.1, with no zero-point terms. A learned potential proposed the structures, r²SCAN+rVV10 converged them, and any other method is a single point on those. Where 17 saddles from the same search were set against experiments, mostly for small molecules on silicon and metals, r²SCAN+rVV10's energy from the gas was off by 0.38 eV on average (70% of their mean size), and too low in 16. Against seven measured activation energies of eliminations from silanes, halodisilanes and germanes in the gas, r²SCAN+rVV10 with zero-point terms was off by 0.18 eV on average (8%), and missed our mark on the changes between like reactions (0.28 eV off, or about 100% of their mean size). On those molecules ωB97M-V (7%) and CCSD(T) (5%) met our marks. The highest step of one atom's removal didn't predict the measured activation energies of eight whole etches of Si and SiO₂, and missed our mark. Three of those, all by halogens or their atoms, had a stage for which no path to a stable product was found, and the other five were off by 0.8 eV on average (about 80%). These checks, and any counts of repeated searches, are from calculations in our DFT code, another code. The quickest 26 of 28 steps that were searched afresh in both codes had the same sort of outcome, though in one a search found only a part of the path. Their r²SCAN+rVV10 barriers and other energies differed by a mean 0.018 eV (under 2%), and by at most 0.05 eV but for two reaction energies (0.13 and 0.28 eV), whose searches probably found different products. The other 2 weren't compared. RPBE has no dispersion term, so can put a state that dispersion binds, as it does a large adsorbed molecule, far too high. The methods' agreement is therefore also counted without it."}], "members": [{"member": "0, (*N)₂(*NH)SiF, bond to *N (a back bond)", "note": "Its own record lists a doubt. It's to the lowest product found, which is at another bond or site than the path. The path's own is +0.01 eV in r²SCAN+rVV10. ", "r²SCAN+rVV10": -0.34, "HSE06-D3(BJ)": -0.14, "rev-vdW-DF2": -0.18, "RPBE": 0.08}, {"member": "0, (*N)₂(*NH)SiF, bond to *NH (a back bond)", "note": "Its own record lists a doubt. The bond may stay as a dative one, so this is an addition across it.", "r²SCAN+rVV10": 0.14, "CCSD(T) on a cluster": 0.34, "HSE06-D3(BJ)": 0.32, "rev-vdW-DF2": 0.23, "RPBE": 0.78, "ωB97M-V on a cluster": 0.28}, {"member": "1, (*N)₂SiF₂, bond to *N (a back bond)", "note": "Its own record lists a doubt. It's to the lowest product found. The path's own is -1.39 eV in r²SCAN+rVV10. The lowest product also has Si85–N99 parted, which its energy includes.", "r²SCAN+rVV10": -1.72, "HSE06-D3(BJ)": -1.49, "rev-vdW-DF2": -1.49, "RPBE": -1.56}, {"member": "2, (*N)SiF₃, bond to *N (a back bond)", "note": "Its own record lists a doubt.", "r²SCAN+rVV10": -0.77, "CCSD(T) on a cluster": -0.79, "HSE06-D3(BJ)": -0.72, "rev-vdW-DF2": -0.79, "RPBE": -1.35, "ωB97M-V on a cluster": -0.75}], "agreement": {"margin": 0.03, "all methods but RPBE and CCSD(T) on a cluster and ωB97M-V on a cluster": {"on_each_member's_sign": {"agree": 4, "disagree": 0}, "on_each_pair's_order": {"agree": 6, "disagree": 0}}, "all methods": {"on_each_member's_sign": {"agree": 3, "disagree": 1}, "on_each_pair's_order": {"agree": 6, "disagree": 0}}, "HSE06-D3(BJ) against r²SCAN+rVV10": {"on_each_member's_sign": {"agree": 4, "disagree": 0}, "on_each_pair's_order": {"agree": 6, "disagree": 0}, "mean_difference": 0.165, "mean_absolute_difference_as_percent_of_the_mean_size": 22.2, "mean_absolute_difference_in_changes_between_members_as_percent_of_their_mean_size": 9.3}, "rev-vdW-DF2 against r²SCAN+rVV10": {"on_each_member's_sign": {"agree": 4, "disagree": 0}, "on_each_pair's_order": {"agree": 6, "disagree": 0}, "mean_difference": 0.115, "mean_absolute_difference_as_percent_of_the_mean_size": 16.8, "mean_absolute_difference_in_changes_between_members_as_percent_of_their_mean_size": 13.6}, "RPBE against r²SCAN+rVV10": {"on_each_member's_sign": {"agree": 3, "disagree": 1}, "on_each_pair's_order": {"agree": 6, "disagree": 0}, "mean_difference": 0.16, "mean_absolute_difference_as_percent_of_the_mean_size": 60.6, "mean_absolute_difference_in_changes_between_members_as_percent_of_their_mean_size": 65.2}, "CCSD(T) on a cluster against r²SCAN+rVV10": {"on_each_member's_sign": {"agree": 2, "disagree": 0}, "on_each_pair's_order": {"agree": 1, "disagree": 0}, "mean_difference": 0.09, "mean_absolute_difference_as_percent_of_the_mean_size": 24.2, "mean_absolute_difference_in_changes_between_members_as_percent_of_their_mean_size": 24.2}, "ωB97M-V on a cluster against r²SCAN+rVV10": {"on_each_member's_sign": {"agree": 2, "disagree": 0}, "on_each_pair's_order": {"agree": 1, "disagree": 0}, "mean_difference": 0.08, "mean_absolute_difference_as_percent_of_the_mean_size": 17.6, "mean_absolute_difference_in_changes_between_members_as_percent_of_their_mean_size": 13.2}}}]}